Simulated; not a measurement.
{"property": "capture of carriers at a defect's level", "host": "hafnon, HfSiO₄", "formula": "HfSiO4", "space_group": "I4_1/amd", "defect": "Sb on a site of Hf", "symbol": "Sb_Hf", "level": "(-3/-4)", "series": ["Capture at the levels of Sb_Hf in hafnon, HfSiO₄", "Capture at the (-3/-4) level of Sb_Hf in hafnon, HfSiO₄, alone and with a neighbouring defect", "Capture at the (-3/-4) level of defects on a site of Hf in hafnon, HfSiO₄", "Capture at the (-3/-4) level of Sb on a cation's site, in several hosts"], "method": "Every value is calculated by DFT, and not measured, in our plane-wave PAW DFT code. Each is under its method's name: the screened hybrid HSE06; DD-r²SCAN, which is r²SCAN with a share of 1/ε∞ = 0.269 of unscreened exact exchange; the middle-range hybrid HISS; or plain r²SCAN, whose gap is too narrow. The cell has 180 sites, on r²SCAN's lattice, with one mean-value k-point and smooth cutoffs centred on 510 eV (HSE06 and HISS) and 540 eV (DD-r²SCAN and r²SCAN). Each charge's start came from a search of many sites, shapes and spins in r²SCAN and HSE06. HSE06 relaxed those starts. To find two states that a downhill path joins, one charge's structure is then given the other charge and relaxed. Each method relaxed both states at those spins, and followed each along the line through the minima, with closed shells kept unpolarised. Lower electronic states were searched for at both minima's structures, and not at the other points. The points take a looser SCF tolerance than the default, which moved a test's energy by under 0.2 meV. Where the carrier leaves its orbital on the defect, the difference of the two curves is extended as a straight line. Levels have Kumagai and Oba's correction (Phys. Rev. B 89, 195205), and count from that method's own band edges. The ions beyond the cell are added, as a second vibration that a point charge displaces, to the relaxation energies, Huang–Rhys factors, light, barriers and cross-sections. Cross-sections follow Alkauskas, Yan and Van de Walle (Phys. Rev. B 90, 075202), on each method's anharmonic curves. All take HSE06's electron–phonon coupling with the bands within 26 meV of the edge, uncorrected for the cell's charge, and a point charge's Sommerfeld factor at HSE06's harmonic mean mass. That analysis is by our own code. There is no spin–orbit coupling, dispersion term, vibrational entropy or narrowing of the gap by vibrations.", "lab_check": {"result": "This kind missed most of the marks that were set before it was compared with measurements. Only its levels passed. The figures are HSE06's, mostly for Si, Ge and GaN, and no gate oxide or silicon nitride was checked.", "levels": "Passed in HSE06 and DD-r²SCAN, and missed in the other two. 55 of 57 were found, and missed by 0.13 eV on average (10% of the gap), and by up to 0.67. DD-r²SCAN's missed by 0.13, HISS's by 0.18 and r²SCAN's by 0.28. Differences within a host missed by 0.14 eV, which is 90% of their mean size, though those over 0.2 eV had the right sign in 93% of pairs. The only three in oxides (Ga₂O₃ and ZnO) were all about 0.4 eV too shallow (34 to 71% of their depth). HSE06's gaps of GaN and AlN are 8% too narrow, and the other hybrids' 5 to 16% too wide. Oxides' gaps may be further off.", "relaxation_energies": "Missed. 20 were too large by 0.17 eV on average (53% of the measured mean), as an offset and not a factor, and the other hybrids' were larger still. In GaN about 0.07 eV of that comes from how the measured ones are defined. Changes within a host were good to 28%, and those over 0.1 eV had the right sign in 96% of pairs. Ten phonon energies were 37% too low, largely as they leave out the ions beyond the cell.", "light": "Missed. All 16 energies were too low, by 0.45 eV on average (17%; DD-r²SCAN's missed by 12% and HISS's by 11%) and by up to 1.3 in ZnO, though changes over 0.2 eV within a host all had the right sign. Ten widths in GaN were within 11% on average, but their order was unreliable.", "cross_sections": "Missed badly. 30 of 44 got a value. The 16 that release under three times their relaxation energy were off by a median factor of 10, and by up to 10⁵. The other 14 were off by a median factor of about 6,000, and by up to 10¹⁰ or more, nearly all too low, as were all 7 at attractive centres.", "barriers": "Missed. The cross-sections' own had a value for only 11, which missed by 0.02 eV on average, or as much as their size. Of the 16 classical barriers on the curves, 8 were under 0.1 eV, and the rest were 0.12 to 2.3 eV. So a high barrier or a small cross-section here doesn't show that the real capture is slow."}, "known_error": "A random sample, of 69 levels of 25 defects, was repeated in HSE06 in a cell about twice as large, at one k-point. In gaps over 2 eV the levels moved by 0.3% of the gap on average, the relaxation energies by 1.5% of their mean and the barriers by 5% of theirs. In narrower gaps those were 1.3%, 7% and 27%, the last mostly in a few cases. Cross-sections typically moved under twofold, but at worst by over 10⁵ (in Ge). By the later, fuller set of those repeats, about one in nine distances between the minima, and one in seven Huang–Rhys factors, moved by 10% or more. Searching 26 crossings in all coordinates changed their barriers by about 20% of their mean, and lowered 5 by over 0.1 eV. In a small cell, VASP's HSE06 repeated 172 sums of the two relaxation energies to 0.3% of their mean in the wider gaps, and to 0.5% in the narrower. In one more it ended in another electronic state, and was 55% higher. A barrier that rests on an extended curve is rough. Searching 47 defects again, with three times the random moves, found a state that was over 0.1 eV lower at 5 of their 154 stable charges (3%), all in oxides.", "definitions": "Q is the mass-weighted distance along the straight line from the higher charge's minimum (x = 0) to the lower's (x = 1). A charge's relaxation energy is its energy at the other's structure above its own minimum. Its phonon energy is from the cell's curvature along Q about that minimum, and its Huang–Rhys factor counts the phonons in its relaxation. A barrier on the curves is the least classical energy at which the two states meet, with the carrier at its band's edge. Tunnelling or a crossing off the line can make a real activation energy far lower, and a repulsive centre's field adds to it. Marcus's is (released − λ)²/4λ, for the mean relaxation energy λ, where the two are within twofold. A capture is inverted if it releases more than the final charge's relaxation energy. Light's energies are vertical ones, between the level and that band's edge. They're given where they lie in the gap and both charges keep the carrier on the defect, and don't show that it glows. A width is at half height, for a Gaussian. It takes one vibration along the line for all those in the cell, and so is narrower than they would give wherever soft and stiff ones both take part. A cross-section is for direct capture by many phonons alone, into one final structure, and is the coefficient over √(3kT/m), with the density-of-states mass. It leaves out capture through excited or hydrogen-like states, other vibrations, Auger capture and light, so a real one can be far larger. The carrier is taken to be in its band, though many oxides trap holes by themselves. A host's atom between the sites, with an empty site beside it, has sometimes just swung aside by about 1 Å, with its bonds whole. A small v is a vacancy.", "notes_with_values_in_HSE06_unless_they_name_another_method": ["Some of these results are doubtful; see the notes after them."], "band_gap_eV": {"HSE06": 7.24, "DD-r²SCAN": 8.59, "HISS": 8.21, "r²SCAN": 5.99}, "level_above_valence_band_eV": {"HSE06": 6.71, "DD-r²SCAN": 7.42, "HISS": 7.43, "r²SCAN": 5.83}, "distance_between_the_minima_u½Å": {"HSE06": 3.79, "DD-r²SCAN": 3.9, "HISS": 3.9, "r²SCAN": 3.75}, "longest_move_of_an_atom_Å": {"HSE06": 0.28, "DD-r²SCAN": 0.28, "HISS": 0.29, "r²SCAN": 0.27}, "part_of_each_relaxation_energy_from_ions_beyond_the_cell_eV": 0.31, "states": [{"charge": -3, "net_spin_μB": 0, "structure_in_HSE06": "One O lies between the sites, with 2 Si at 1.78 to 1.79 Å, 1 O at 2.20 Å, 1 Hf at 2.31 Å and 1 Sb at 2.46 Å. One Sb lies 0.59 Å from an 8-fold site of Hf, with 7 O at 2.23 to 2.75 Å and 1 Si at 2.78 Å. A 3-fold site of O is empty, 1.44 Å from the O and 1.55 Å from the Sb. Those two atoms are 2.46 Å apart.", "relaxation_energy_eV": {"HSE06": 1.47, "DD-r²SCAN": 1.59, "HISS": 1.61, "r²SCAN": 1.4}, "phonon_energy_meV": {"HSE06": 27, "DD-r²SCAN": 27, "HISS": 28, "r²SCAN": 26}, "Huang_Rhys_factor": {"HSE06": 47.0, "DD-r²SCAN": 50.0, "HISS": 50.0, "r²SCAN": 45.0}}, {"charge": -4, "net_spin_μB": 1, "structure_in_HSE06": "One O lies between the sites, with 2 Si at 1.78 to 1.83 Å, 1 O at 2.19 Å, 1 Hf at 2.27 Å and 1 Sb at 2.31 Å. One Sb lies 0.87 Å from an 8-fold site of Hf, with 6 O at 2.28 to 2.64 Å and 1 Si at 2.58 Å. A 3-fold site of O is empty, 1.46 Å from the O and 1.28 Å from the Sb. Those two atoms are 2.31 Å apart.", "relaxation_is_a_rough_one_from_an_extended_curve_in": "r²SCAN", "relaxation_energy_eV": {"HSE06": 1.23, "DD-r²SCAN": 1.36, "HISS": 1.37, "r²SCAN": 1.17}, "phonon_energy_meV": {"HSE06": 25, "DD-r²SCAN": 26, "HISS": 26, "r²SCAN": 25}, "Huang_Rhys_factor": {"HSE06": 40.0, "DD-r²SCAN": 44.0, "HISS": 44.0, "r²SCAN": 38.0}}], "electron_capture": {"reaction": "Sb_Hf(-3) + e⁻ → Sb_Hf(-4)", "centre": "repulsive", "energy_released_eV": {"HSE06": 0.53, "DD-r²SCAN": 1.16, "HISS": 0.78, "r²SCAN": 0.16}, "barrier_on_the_curves_eV": {"DD-r²SCAN": 0.01, "HISS": 0.08}, "Marcus's_barrier_eV": {"HSE06": 0.12, "DD-r²SCAN": 0.02, "HISS": 0.08, "r²SCAN": 0.24}, "absorbed_light_that_frees_the_carrier_eV": {"HSE06": 2.0, "DD-r²SCAN": 2.75, "HISS": 2.38, "r²SCAN": 1.57}, "doubts_on_the_cross_section": "A point charge overstates the repulsion of so heavy or weakly screened a carrier.", "direct_multiphonon_cross_section_at_300_K_cm²": {"HSE06": "under 1e-24", "DD-r²SCAN": 1e-24, "HISS": "under 1e-24", "r²SCAN": "under 1e-24"}, "in_HSE06": {"coupling_eV_per_u½Å": 0.012, "coupling_taken_at": "Sb_Hf(-4)", "Sommerfeld_factor_at_300_K": 1e-10}}, "hole_capture": {"reaction": "Sb_Hf(-4) + h⁺ → Sb_Hf(-3)", "centre": "attractive", "energy_released_eV": {"HSE06": 6.71, "DD-r²SCAN": 7.42, "HISS": 7.43, "r²SCAN": 5.83}, "barrier_rests_on_an_extended_curve_in": "HSE06, DD-r²SCAN, HISS and r²SCAN", "barrier_on_the_curves_eV": {"HSE06": "over 2.5", "DD-r²SCAN": "over 2.5", "HISS": "over 2.5", "r²SCAN": "over 2.5"}, "Marcus's_barrier_eV": {"HSE06": "over 2.5", "DD-r²SCAN": "over 2.5", "HISS": "over 2.5", "r²SCAN": "over 2.5"}, "emitted_light_eV": {"HSE06": 5.24, "DD-r²SCAN": 5.83, "HISS": 5.82, "r²SCAN": 4.43}, "its_width_at_0_K_eV": {"HSE06": 0.57, "DD-r²SCAN": 0.58, "HISS": 0.59, "r²SCAN": 0.56}, "doubts_on_the_cross_section": "In HSE06 the capture releases over three times its relaxation energy, where one vibration gives far too little, and other routes usually take over. The coupling along the line is very weak, as it is where symmetry forbids it, so other vibrations, or a band just past the edge, may carry the capture. An attractive centre often captures much faster through its hydrogen-like states.", "direct_multiphonon_cross_section_at_300_K_cm²": {"HSE06": "under 1e-24", "DD-r²SCAN": "under 1e-24", "HISS": "under 1e-24", "r²SCAN": "under 1e-24"}, "in_HSE06": {"coupling_eV_per_u½Å": 0.0011, "coupling_taken_at": "Sb_Hf(-3)", "Sommerfeld_factor_at_300_K": 84.0}}, "agreement_between_methods": {"the_level_lies": {"in the gap's upper half": "HSE06, DD-r²SCAN, HISS and r²SCAN"}, "the_lower_barrier_on_the_curves_is": {"the electron's": "HSE06, DD-r²SCAN, HISS and r²SCAN"}, "the_electron's_capture_is": {"not inverted": "HSE06, DD-r²SCAN, HISS and r²SCAN"}, "the_hole's_capture_is": {"inverted": "HSE06, DD-r²SCAN, HISS and r²SCAN"}, "range_of_λ_among_the_hybrids_as_percent_of_its_mean": 9}, "atoms_in_HSE06": {"orbital_that_takes_the_carrier": "By Löwdin's projections at x = 0.5 and one k-point, which can make like atoms differ, it has 30% on Sb1 (mostly p), 27% on Hf1 (mostly d), 10% on Si1 (mostly p) and 5% on O5 (mostly p), and 2% on the half of the atoms that is furthest from the defect.", "bonds_and_near_distances_that_change_most_Å_from_-3_to_-4": ["Sb1–Hf1 3.33 → 3.05", "O7–Sb1 2.389 → 2.639", "Sb1–O5 2.367 → 2.557", "O1–Sb1 2.458 → 2.315", "O9–Sb1 2.495 → 2.631", "O4–Sb1 2.320 → 2.436", "Hf1–O11 2.254 → 2.343"], "columns": "atom | place at x = 0, in Å from the defect's middle | move to x = 1, in Å | moments at x = 0 and 1, in μB | Bader charges likewise", "nearest_atoms": ["O1 | -0.94 -0.81 0.05 | -0.01 -0.03 -0.01 | 0.00 0.04 | -1.61 -1.59", "Sb1 | 0.52 1.17 0.08 | 0.06 -0.27 -0.02 | 0.00 0.34 | 1.58 1.10", "Si1 | 0.33 -1.35 -1.08 | 0.01 -0.02 -0.06 | 0.00 0.09 | 2.52 2.46", "Si2 | -2.58 -1.49 0.29 | -0.01 0.00 0.00 | 0.00 0.00 | 3.30 3.30", "O2 | -1.76 -2.08 1.66 | -0.01 0.00 0.00 | 0.00 0.01 | -1.47 -1.47", "O3 | 2.63 1.66 0.62 | 0.02 0.03 -0.02 | 0.00 0.01 | -1.54 -1.54", "Hf1 | 0.29 -1.66 1.82 | 0.00 0.05 -0.04 | 0.00 0.20 | 2.77 2.66", "O4 | 1.71 1.76 -1.82 | 0.04 0.03 -0.06 | 0.00 0.04 | -1.55 -1.55", "O5 | 0.41 0.37 2.31 | -0.12 -0.05 0.23 | 0.00 0.07 | -1.54 -1.56", "O6 | 0.51 -2.75 -0.13 | 0.01 -0.01 -0.04 | 0.00 0.00 | -1.52 -1.52", "O7 | -0.86 1.64 -1.81 | -0.09 0.11 -0.11 | 0.00 0.05 | -1.55 -1.55", "O8 | -3.10 -0.36 -0.87 | 0.00 0.00 -0.01 | 0.00 0.00 | -1.49 -1.50", "O9 | -1.85 1.71 0.62 | -0.01 0.00 0.00 | 0.00 0.00 | -1.54 -1.54", "O10 | -0.78 -1.51 -2.34 | -0.01 -0.04 -0.03 | 0.00 0.01 | -1.51 -1.51", "O11 | -0.81 -1.62 3.79 | -0.03 -0.06 0.04 | 0.00 0.01 | -1.55 -1.55"]}, "curves_in_HSE06": {"columns": "x | Q in u½Å | the cell's energy in eV above its own minimum, of Sb_Hf(-3) | of Sb_Hf(-4). Brackets mark a point that the curve leaves out, as one charge's electrons are changing their state there or before it, and a dash one that wasn't obtained.", "points": ["-1.42 | -5.39 | 2.594 | –", "-1.05 | -3.97 | 1.401 | –", "-0.69 | -2.62 | 0.604 | –", "-0.34 | -1.29 | 0.145 | (1.444)", "0.00 | 0.00 | 0.000 | 0.924", "0.25 | 0.95 | 0.076 | 0.554", "0.50 | 1.90 | 0.300 | 0.258", "0.75 | 2.84 | 0.666 | 0.066", "1.00 | 3.79 | 1.167 | 0.000", "1.36 | 5.17 | 2.122 | 0.148", "1.73 | 6.56 | 3.331 | 0.603", "2.11 | 8.01 | 4.813 | 1.395", "2.52 | 9.56 | (6.614) | 2.591"]}, "host_crystal": {"primitive_cell_Å": ["3.2906 3.2906 2.9854", "-3.2906 -3.2906 2.9854", "3.2906 -3.2906 -2.9854"], "supercell_matrix": [[3, 1, 1], [-1, 0, 2], [-2, -3, -2]], "nearest_image_Å": 13.7, "means_over_directions_in_r²SCAN": {"optical_permittivity": 3.72, "static_permittivity": 11.6, "mean_longitudinal_optical_phonon_meV": 95}, "masses_of_one_band_and_valley_in_HSE06": {"electron": {"density_of_states": 6.1, "harmonic_mean": 2.6}, "hole": {"density_of_states": 3.6, "harmonic_mean": 2.3}}}, "notes_on_the_results": {"notes_with_values_in_HSE06_unless_they_name_another_method": ["Sb_Hf(-3) is never the lowest charge (a negative U), by at least 0.29 eV: -1 and -5 are equal at 6.73 eV from the valence band's edge.", "Sb_Hf(-4) is never the lowest charge (a negative U), by at least 0.26 eV: -1 and -5 are equal at 6.73 eV from the valence band's edge."]}, "run_times": ["HSE06 relaxation and search for lower electronic states in our DFT code, 3 runs (180 atoms): 34 to 45 s each on one H100.", "HSE06 in our DFT code: both charges' relaxations, the points of both curves, and the searches for lower electronic states (180 atoms): 239 s on one H100.", "HSE06 relaxation of the perfect supercell, and band edges in the primitive cell, in our DFT code (180 atoms): 23 s on one H200.", "HSE06 electron–phonon couplings with the band edges in our DFT code (180 atoms): 291 s on one H100.", "DD-r²SCAN in our DFT code: both charges' relaxations, the points of both curves, and the searches for lower electronic states (180 atoms): 376 s on one H100.", "DD-r²SCAN relaxation of the perfect supercell, and band edges in the primitive cell, in our DFT code (180 atoms): 21 s on one H200.", "HISS in our DFT code: both charges' relaxations, the points of both curves, and the searches for lower electronic states (180 atoms): 361 s on one H100.", "HISS relaxation of the perfect supercell, and band edges in the primitive cell, in our DFT code (180 atoms): 57 s on one H200.", "r²SCAN in our DFT code: both charges' relaxations, the points of both curves, and the searches for lower electronic states (180 atoms): 898 s on 32 vCPUs (AMD EPYC).", "r²SCAN relaxation of the perfect supercell, and band edges in the primitive cell, in our DFT code (180 atoms): 29 s on 32 vCPUs (AMD EPYC)."]}